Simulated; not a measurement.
{"formula": "Gd2V2O7", "space_group": "Fd-3m", "property": "magnetic ground state among collinear orders", "method": {"name": "r²SCAN+U (U = 1 eV on V)", "program": "dft", "known_error": "On oxides and halides with a U in our tests, it told rightly whether a magnet has a net moment or is an antiferromagnet in 158 of 184, missed measured ordered moments by 0.3 μB on average, and gave an order to 10 of 11 that really have none. Its competing phases and elements may have used one too. Put on one zero, their energies agreed within 0.13 meV per atom in nine of ten, but about one magnetic run in fifty ended in another state."}, "notes": ["The moments are spins alone, and a site's is that within a sphere whose radius is about 0.4 of its atom's shortest bond.", "In our tests on oxides, the gap in r²SCAN with a U missed measured ones by 0.5 eV on average, and was about as often too wide as too narrow."], "caution": "Some of these results are doubtful; see the notes after them.", "structure": {"origin_choice": 2, "cell": {"a": 10.087}, "sites": [["Gd", "16c", 0, 0, 0], ["V", "16d", 0.5, 0.5, 0.5], ["O", "8a", 0.125, 0.125, 0.125], ["O", "48f", 0.4221, 0.125, 0.125]], "relaxed_in": "r²SCAN+U (U = 1 eV on V)", "starting_structure": "a calculated one from the Alexandria database"}, "values": {"magnetic_order": "ferrimagnetic", "kind_of_order_is_decided_in_this_method": false, "net_moment_μB_per_formula_unit": 2.0, "magnetisation_T": 0.18, "site_moments_μB": {"Gd": [6.81, -6.81], "V": 0.85}, "list_of_orders": [{"order": "the ground state's order (spins opposed in none of the V–V pairs at 3.57 Å, 2/3 of the Gd–Gd pairs at 3.57 Å and half of the Gd–V pairs at 3.57 Å)", "energy_meV_per_magnetic_atom": -1.0}, {"order": "spins opposed in none of the V–V pairs at 3.57 Å, half of the Gd–Gd pairs at 3.57 Å and 1/4 of the Gd–V pairs at 3.57 Å", "energy_meV_per_magnetic_atom": -0.9}, {"order": "spins opposed in none of the V–V pairs at 3.57 Å, half of the Gd–Gd pairs at 3.57 Å and 3/4 of the Gd–V pairs at 3.57 Å", "energy_meV_per_magnetic_atom": -0.3}, {"order": "parallel spins", "energy_meV_per_magnetic_atom": 0}, {"order": "Gd opposed to V (spins opposed in none of the V–V pairs at 3.57 Å, none of the Gd–Gd pairs at 3.57 Å and all of the Gd–V pairs at 3.57 Å)", "energy_meV_per_magnetic_atom": 1.2}]}, "ground_state": {"method": "r²SCAN+U", "program": "dft", "energy_above_hull_meV_per_atom": 61}, "notes_on_the_results": {"notes": ["By their coarse meshes of k-points, the list's energies can be several meV off.", "Learned potentials relaxed some other structures of this formula and put them higher, and DFT didn't calculate them, so one may still be lower.", "The magnetic order is undecided, since the lowest states are too close to rank with confidence. One of them has a net moment of 9.0 μB per formula unit, and the values are for another. Gd spins are opposed in 2/3 of the Gd–Gd pairs at 3.57 Å.", "This is the lowest state found from 23 collinear starts. The list's distances and energies, per Gd or V atom, are from rougher runs with fewer k-points, on the structure relaxed from parallel spins. With the two compared states relaxed and with the full k-points, this state lies 1.1 meV per Gd or V atom below parallel spins. The list leaves out further states, from +3.4 up.", "The electrons with a U may settle in several states, and this is the lowest that a search found in this cell."]}}